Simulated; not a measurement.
{"formula": "Sc4Cu2AuZn", "space_group": "R-3m", "property": "relaxed structure and formation energy", "method": {"name": "r²SCAN", "program": "our DFT code", "known_error": "On alloys and other crystals with few anions or none in our tests, it missed measured formation enthalpies by 0.05 eV per atom and volumes by 1.5% on average. Its competing phases and elements may have used any of our builds. Put on one zero, their energies agreed within 0.13 meV per atom in nine of ten, but about one magnetic run in fifty ended in another state."}, "notes": ["A learned potential took the relaxation's first steps, and DFT finished it. No distortion of lower symmetry was looked for, except any that an order of spins or orbitals brings, so the crystal may be unstable against one.", "The values with spin–orbit coupling rest on a further run, with no atom moved. All the others leave it out. In our tests on six compounds, our DFT code and VASP differed by 0.01 eV per atom on average in the coupling's effect on the formation energy.", "The hull is built from a list of measured and predicted phases of these elements, in the same method. Most of those were relaxed by a learned potential and then loosely by DFT, which in a few left the potential's cell as it was.", "In our tests the cohesive energies of 22 transition metals missed by 0.4 eV per atom on average, and a compound carries its elements' errors in proportion.", "The states at the Fermi level are averaged over about 0.1 eV.", "A label such as Sc1 counts that element's sites, in the structure's order.", "The formation energy is relative to hcp Sc (ferromagnetic in r²SCAN, unlike the real metal; the moments lower that metal by about 40 meV per Sc atom), fcc Cu, fcc Au and hcp Zn.", "Our list of phases has no other structure of this formula, so none was compared."], "values": {"formation_energy_eV_per_atom": -0.453, "energy_above_hull_meV_per_atom": 9, "cohesive_energy_eV_per_atom": 4.05, "band_gap_eV": 0.0, "states_at_fermi_level_per_eV_per_atom": 0.7, "unenhanced_sommerfeld_coefficient_mJ_per_K2_per_mol_of_atoms": 1.64, "density_g_per_cm3": 6.57, "volume_Å3_per_atom": 18.0, "magnetic_order": "none", "formation_energy_with_spin_orbit_eV_per_atom": -0.466, "band_gap_with_spin_orbit_eV": 0.0, "states_at_fermi_level_with_spin_orbit_per_eV_per_atom": 0.68, "dimensions_of_bonding": 3, "is_polar": false, "nearest_neighbours_Å": {"Sc–Cu": 2.76, "Sc–Zn": 2.85, "Sc–Au": 2.86}, "neighbours": {"Sc1": "4 Cu (1 at 2.76 and 3 at 2.82 Å), 3 Zn at 2.86 Å, 1 Au at 2.87 Å and 6 Sc at 3.30 Å", "Sc2": "1 Zn at 2.85 Å, 3 Au at 2.86 Å, 4 Cu (3 at 2.89 and 1 at 2.99 Å) and 6 Sc (3 at 3.30 and 3 at 3.32 Å)", "Cu": "8 Sc at 2.76 to 2.99 Å, 3 Zn at 3.24 Å and 3 Au at 3.36 Å", "Au": "8 Sc (6 at 2.86 and 2 at 2.87 Å) and 6 Cu at 3.36 Å", "Zn": "8 Sc (2 at 2.85 and 6 at 2.86 Å) and 6 Cu at 3.24 Å"}, "lowest_mixture_of_other_formulas": [{"formula": "Sc2Au", "space_group": "Pnma", "share_of_atoms": 0.375, "formation_energy_eV_per_atom": -0.715, "structure_is_from": "the Materials Project"}, {"formula": "ScCuZn", "space_group": "P-62m", "share_of_atoms": 0.375, "formation_energy_eV_per_atom": -0.338, "structure_is_from": "OQMD"}, {"formula": "ScCu", "space_group": "Pm-3m", "share_of_atoms": 0.25, "formation_energy_eV_per_atom": -0.27, "structure_is_from": "the Materials Project"}], "energy_above_that_mixture_meV_per_atom": 9}, "structure": {"cell": {"a": 4.663, "c": 22.941}, "sites": [["Sc", "6c", 0, 0, 0.1252], ["Sc", "6c", 0, 0, 0.3756], ["Cu", "6c", 0, 0, 0.2453], ["Au", "3a", 0, 0, 0], ["Zn", "3b", 0, 0, 0.5]], "relaxed_in": "r²SCAN", "before_relaxation": {"source": "a calculated one from the Alexandria database", "space_group": "R-3m", "cell": {"a": 4.7, "c": 23.082}, "sites": [["Sc", "6c", 0, 0, 0.1254], ["Sc", "6c", 0, 0, 0.3757], ["Cu", "6c", 0, 0, 0.2455], ["Au", "3a", 0, 0, 0], ["Zn", "3b", 0, 0, 0.5]]}}, "notes_on_the_results": {"notes": ["No lower state came from starting with parallel or opposed spins."]}, "run_times": {"relaxation_and_ground_state": ["The learned potential PET-MAD, first guess at the structure, which DFT may not use (8 atoms): 20 s on 4 vCPUs (AMD EPYC).", "Our DFT code, r²SCAN single point, 16 runs: from 9 s (8 atoms, 64 k-points, spin-polarised) to 31 s (16 atoms, 128 k-points, spin-polarised, light settings) on 4 vCPUs, summing to 5.1 min.", "Our DFT code, r²SCAN relaxation (8 atoms, 256 k-points, 4 steps): 19 s on 4 vCPUs (AMD EPYC).", "Our DFT code, r²SCAN single point with band energies (8 atoms, 338 k-points, bands at 154 k-points): 21 s on 4 vCPUs (AMD EPYC).", "Our DFT code, r²SCAN single point with density of states (8 atoms, 196 k-points, 1,568-point k-mesh for the density of states): 19 s on 4 vCPUs (AMD EPYC).", "Our DFT code, r²SCAN+SOC single point with density of states (8 atoms, 196 k-points, 1,568-point k-mesh for the density of states): 24 s on 16 vCPUs (AMD EPYC).", "Together these used 32 vCPU-minutes."]}}